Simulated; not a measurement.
{"formula": "SrZnAsH", "space_group": "P3m1", "property": "refractive index and optical absorption", "method": {"name": "r²SCAN by independent particles, moved to HSE06's gap, without excitons, local fields, phonons or spin–orbit coupling", "program": "dft", "known_error": "In our tests on 54 crystals with direct gaps over 1.2 eV, it missed the refractive index measured below the gap by 3% on average, while Abbe numbers were about a quarter too high, and absorption near the edge was often only half the measured."}, "notes": ["The onsets share the error of HSE06's gap. In our tests on 150 semiconductors to which it gave 1 to 4 eV, HSE06 missed the measured gap by 0.3 eV on average, and was up to about 1 eV too narrow in ionic ones.", "The remaining notes are on the crystal's structure and ground state.", "The gap in r²SCAN is typically 20 to 30% too narrow, by our tests."], "values": {"refractive_index_at_long_wavelengths": 2.87, "electronic_permittivity": 8.23, "refractive_index_at_589_nm": 3.27, "refractive_index_at_589_nm_by_polarisation": {"across c": 3.41, "along c": 2.97}, "birefringence_at_long_wavelengths": 0.281, "birefringence_at_589_nm": 0.439, "abbe_number": null, "onset_of_direct_absorption_at_1_per_μm_eV": 2.32, "onset_above_band_gap_eV": 0.25, "onset_of_direct_absorption_at_10_per_μm_eV": 2.67, "direct_absorption_at_589_nm_per_μm": 0, "efficiency_of_an_ideal_solar_cell_0.5_μm_thick_by_direct_absorption_percent": 14.9}, "structure": {"cell": {"a": 4.209, "c": 4.834}, "sites": [["Sr", "1a", 0, 0, 0], ["Zn", "1b", "1/3", "2/3", 0.4469], ["As", "1c", "2/3", "1/3", 0.5597], ["H", "1b", "1/3", "2/3", 0.0929]], "relaxed_in": "r²SCAN", "starting_structure": "a calculated one from the Alexandria database"}, "ground_state": {"method": "r²SCAN", "program": "dft", "energy_above_hull_meV_per_atom": 0, "magnetic_order": "none"}, "notes_on_the_results": {"notes": ["Every transition is moved up by 0.47 eV, which makes the least direct gap 2.13 eV, as in HSE06. The band gap in HSE06 is 2.07 eV, and without phonons nothing is absorbed between the two.", "The transition across r²SCAN's least direct gap, at A, is weak: its Kane energy 2|p|²/m is 0.87 eV, as a mean over polarisations (0.00 across c and 2.6 along c). The first transition at that point whose mean Kane energy is 1 eV or more lies 0.18 eV higher.", "The polarisations' onsets lie close together: their spread, from where one reaches 1 per μm to where all do, is 0.01 eV.", "Up to 9 eV, the mean ε₂, smoothed by 0.1 eV, has a peak of 19 at 4.1 eV.", "The mean index rises by 0.4567 from 656 to 486 nm, for an Abbe number of 5.0, which doesn't count, since the crystal absorbs at or near those wavelengths.", "Sunlight (AM1.5G) offers 13.0 mA/cm² above the band gap of 2.07 eV, of which a film 500 nm thick on a mirror, with no reflection at its front, absorbs 9.2 by direct transitions. With only the radiative loss of a perfect absorber with that gap, a film's efficiency would be 14.9%."]}, "run_times": {"this_property": ["HSE06 single point with band energies (4 atoms, 144 k-points, bands at 1 k-point): 14 s on 16 vCPUs (Intel Xeon).", "r²SCAN single point with independent-particle optics (4 atoms, 288 k-points, 40 bands, k·p interpolation between the k-points): 21 s on 4 vCPUs (Intel Xeon).", "r²SCAN single point with independent-particle optics (4 atoms, 288 k-points, 1 k-point for the optics, 13 empty bands): 9 s on 4 vCPUs (Intel Xeon).", "Together these used 5.7 vCPU-minutes."]}}